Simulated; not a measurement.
{"formula": "C8H16CoO12", "space_group": "P-1", "property": "surface energy and band edges", "of": {"face": "(1 0 0)", "terminations": ["O, with 2 H at 0.15 Å beneath it as cut", "O, with H3O at 0.26 Å, O at 0.48 Å, CHO2 at 0.66 Å, H2O at 0.92 Å, C2H3O at 1.25 Å, C2H2 at 1.76 Å, C2H3O at 2.27 Å, H2O at 2.60 Å, CHO2 at 2.87 Å, O at 3.04 Å, H3O at 3.26 Å, O at 3.52 Å, O at 3.67 Å and H2O at 3.85 Å beneath it as cut"]}, "method": {"name": "r²SCAN+U+rVV10 (U = 2.3 eV on Co) on a slab", "program": "dft"}, "notes": ["The cut parts a slightly buckled plane of atoms, and a face that ends in the whole plane can have very different values.", "The cut breaks 2.9 Co–O (2.07 to 2.09 Å) bonds per nm², besides 3.8 H···O (1.67 to 1.79 Å) hydrogen bonds, for the two new faces together.", "The slab's two sides differ, so its energy and stress are their means, and any pair of numbers is in the order of the terminations.", "With a U, the d or f electrons at a face may have several states, and no other was sought.", "The slab is bare and stoichiometric. A learned potential (PET-OMat) chose its cut.", "The remaining notes are on the crystal's structure and ground state.", "In our tests on oxides, the gap in r²SCAN with a U missed measured ones by 0.5 eV on average, and was about as often too wide as too narrow.", "r²SCAN+U+rVV10 can choose the wrong magnetic order, or give one to a crystal that really has none."], "caution": "Some of these results are doubtful; see the notes after them.", "values": {"mean_surface_energy_J_per_m2": null, "ionisation_energy_eV": null, "electron_affinity_eV": null}, "structure": {"cell": {"a": 6.619, "b": 8.53, "c": 12.213, "alpha": 87.95, "beta": 85.75, "gamma": 71.15}, "sites": [["Co", "2i", 0.0309, 0.4971, 0.2042], ["H", "2i", 0.1199, 0.7322, 0.8885], ["H", "2i", 0.1235, 0.2019, 0.1446], ["H", "2i", 0.1013, 0.3125, 0.9742], ["H", "2i", 0.1305, 0.2136, 0.8625], ["H", "2i", 0.1702, 0.6954, 0.4907], ["H", "2i", 0.1708, 0.9125, 0.7365], ["H", "2i", 0.2533, 0.6119, 0.6915], ["H", "2i", 0.2737, 0.4446, 0.6356], ["H", "2i", 0.2612, 0.3742, 0.4302], ["H", "2i", 0.4235, 0.8529, 0.8648], ["H", "2i", 0.3345, 0.6055, 0.1228], ["H", "2i", 0.3646, 0.8847, 0.162], ["H", "2i", 0.3685, 0.7966, 0.9835], ["H", "2i", 0.4255, 0.4113, 0.1074], ["H", "2i", 0.4307, 0.2555, 0.8826], ["H", "2i", 0.5002, 0.8398, 0.3355], ["C", "2i", 0.002, 0.0847, 0.5951], ["C", "2i", 0.0086, 0.1756, 0.695], ["C", "2i", 0.0955, 0.8284, 0.4956], ["C", "2i", 0.0976, 0.9114, 0.5907], ["C", "2i", 0.3116, 0.1669, 0.305], ["C", "2i", 0.4092, 0.0822, 0.405], ["C", "2i", 0.4086, 0.1727, 0.4996], ["C", "2i", 0.5013, 0.9104, 0.4073], ["O", "2i", 0.0138, 0.2952, 0.1094], ["O", "2i", 0.0625, 0.6693, 0.308], ["O", "2i", 0.0889, 0.09, 0.7789], ["O", "2i", 0.1575, 0.3095, 0.897], ["O", "2i", 0.2183, 0.3229, 0.3107], ["O", "2i", 0.1948, 0.8255, 0.678], ["O", "2i", 0.2536, 0.4984, 0.7067], ["O", "2i", 0.295, 0.5078, 0.1059], ["O", "2i", 0.3232, 0.0867, 0.2181], ["O", "2i", 0.3234, 0.3399, 0.5027], ["O", "2i", 0.3629, 0.7762, 0.9045], ["O", "2i", 0.4117, 0.7845, 0.1178]], "relaxed_in": "r²SCAN+U+rVV10 (U = 2.3 eV on Co)", "starting_structure": "a measured one from the Crystallography Open Database", "slab": {"atoms": 222, "thickness_A": 18.8, "surface_cell": {"a": 8.53, "b": 12.21, "gamma": 87.9}}}, "ground_state": {"method": "r²SCAN+U+rVV10", "program": "dft", "energy_above_hull_meV_per_atom": 83, "magnetic_order": "antiferromagnetic", "kind_of_order_is_decided_in_this_method": false}, "notes_on_the_results": {"notes": ["Those differ slightly, which adds to the error of any difference between the runs, and can by itself fail a check.", "As cut, the slab has an electric field inside, from a polar cut or from charge that passes between its sides, and it wasn't relaxed. Another termination of this face needn't have one. Such a field tilts a slab's levels, and makes its energy depend on its thickness. So its figures are unreliable, and none is given as a value.", "The remaining notes are on the crystal's structure and ground state.", "Its volume ends 7% smaller than in the measured structure from which it began. The calculation leaves out thermal and zero-point expansion.", "The magnetic order is undecided, since the lowest states are too close to rank with confidence."], "on_the_method": {"known_error": "None applies, since it gives no value."}}, "run_times": {"this_property": ["The learned potential PET-OMat, first guess at the structure, which DFT may not use (74 atoms): 44 s on 4 vCPUs (AMD EPYC).", "The learned potential PET-OMat, screening and relaxations of candidate slabs, 10 runs: from 7 s (at most 96 atoms) to 29 min (at most 200 atoms, 9 faces) on 16 vCPUs, summing to 84 min.", "r²SCAN+U+rVV10 relaxation in a fixed cell, 3 runs (spin-polarised): from 94 s (74 atoms, 6 k-points, cell with vacuum, 8 steps) to 2.0 min (148 atoms, 6 k-points, cell with vacuum, 7 steps) on 16 vCPUs (AMD EPYC), summing to 5.6 min.", "r²SCAN+U+rVV10 single point, 18 runs (spin-polarised): from 19 s (74 atoms, 4 k-points, cell with vacuum) to 15 min (74 atoms, 336 k-points) on 16 vCPUs, summing to 98 min.", "r²SCAN+U+rVV10 single point, 5 runs (222 atoms, spin-polarised, cell with vacuum): from 19 min to 69 min (both of those: 28 k-points) on 32 vCPUs, summing to 3.3 h.", "r²SCAN+U+rVV10 single point with band energies, 2 runs (spin-polarised): 31 s (74 atoms, 18 k-points, bands at 1 k-point) and 4.3 min (148 atoms, 12 k-points, bands at 20 k-points, cell with vacuum) on 16 vCPUs (AMD EPYC).", "HSE06 single point with band energies (74 atoms, 18 k-points, bands at 3 k-points, spin-polarised): 2.7 min on 32 vCPUs (Intel Xeon).", "HSE06 single point (74 atoms, 4 k-points, spin-polarised, cell with vacuum): 1.7 min on 16 vCPUs (AMD EPYC).", "r²SCAN+U+rVV10 single point, with its SCF unconverged, 2 runs (222 atoms, spin-polarised, cell with vacuum): 25 min (6 k-points) and 5.0 h (35 k-points) on 32 vCPUs (Intel Xeon).", "r²SCAN+U+rVV10 single point, out of memory (222 atoms, 35 k-points, spin-polarised, cell with vacuum): 64 s on 32 vCPUs (Intel Xeon).", "r²SCAN+U+rVV10 single point, 3 runs (222 atoms, spin-polarised, cell with vacuum): from 79 min (6 k-points) to 3.0 h (35 k-points) on 32 vCPUs, summing to 6.5 h.", "Together these used 540 vCPU-hours.", "These runs were for 8 cuts of its faces together."]}}